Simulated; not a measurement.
{"series": "SiHI*, on the clean faces of conductors", "what_changes": "the face", "about": "These values are gathered from the members' own records, and the series may have further members that aren't given here. A pair of members is compared in the methods that have both. The methods disagree on it if two put it in opposite orders, each by more than any stated margin, and it's otherwise too close to tell if one is within that margin. Signs are counted likewise. A percentage is null where the mean size is within the margin. Agreement between methods doesn't show that they're right.", "quantities": [{"quantity": "the energy of SiH4(g) + HI(g) → SiHI* + 2 H2(g), in eV", "methods_and_checks": ["Plane-wave PAW DFT. rev-vdW-DF2 made the structures and vibrations, from starts that learned potentials proposed, and r²SCAN+rVV10, optB88-vdW and RPBE are single points on those structures. optB88-vdW is close kin to rev-vdW-DF2, so their agreement shows little, and RPBE has no dispersion, so it binds large fragments too weakly. A star marks what is adsorbed. Each fragment is alone in its cell on a clean face, where a film that grows is crowded and rough. Energies are electronic, with no zero-point energy unless they say so. Against 9 binding energies of H, O and small molecules on Ru, Rh and Ir, derived from measurements, the mean absolute error was 0.33 eV (29% of the mean size) in rev-vdW-DF2, 0.49 (43%) in r²SCAN+rVV10, 0.33 (29%) in optB88-vdW and 0.29 (25%) in RPBE. In rev-vdW-DF2, all of them were too strong. RPBE's error is mostly that of NH₃ and two alkanes, which it binds too weakly or not at all. In rev-vdW-DF2, 7 differences between them of over 0.2 eV (0.61 on average) were 25% off, and 100% had the right sign. So rev-vdW-DF2 missed our pass mark (0.2 eV and 25%, with differences under 50% off and 85% right in sign). Trends between faces are barely tested. No measured case had a halogen, a precursor or a large ligand, or was on Mo or a compound."], "members": [{"member": "C49-TiSi₂(021)", "rev-vdW-DF2": -1.55, "r²SCAN+rVV10": -1.66, "optB88-vdW": -1.51, "RPBE": -0.96}, {"member": "C54-TiSi₂(111)", "rev-vdW-DF2": -1.39, "r²SCAN+rVV10": -1.39, "optB88-vdW": -1.34, "RPBE": -0.82}, {"member": "C54-TiSi₂(131)", "rev-vdW-DF2": -2.6, "r²SCAN+rVV10": -2.74, "optB88-vdW": -2.5, "RPBE": -1.81}, {"member": "CoSi(100)", "rev-vdW-DF2": -2.26, "r²SCAN+rVV10": -2.4, "optB88-vdW": -2.08, "RPBE": -1.41}, {"member": "CoSi₂(110)", "rev-vdW-DF2": -1.69, "r²SCAN+rVV10": -1.85, "optB88-vdW": -1.6, "RPBE": -0.91}, {"member": "CoSi₂(111)", "rev-vdW-DF2": -1.74, "r²SCAN+rVV10": -1.94, "optB88-vdW": -1.67, "RPBE": -1.16}, {"member": "CsCl-type RuSi(110)", "rev-vdW-DF2": -1.83, "r²SCAN+rVV10": -1.87, "optB88-vdW": -1.76, "RPBE": -1.15}, {"member": "Cu(111)", "rev-vdW-DF2": -1.37, "r²SCAN+rVV10": -1.63, "optB88-vdW": -1.32, "RPBE": -0.57}, {"member": "HfSi(210)", "rev-vdW-DF2": -2.05, "r²SCAN+rVV10": -2.0, "optB88-vdW": -1.97, "RPBE": -1.18}, {"member": "IrSi(011)", "rev-vdW-DF2": -2.48, "r²SCAN+rVV10": -2.71, "optB88-vdW": -2.38, "RPBE": -1.73}, {"member": "MnP-type RhSi(011)", "rev-vdW-DF2": -2.1, "r²SCAN+rVV10": -2.18, "optB88-vdW": -2.02, "RPBE": -1.32}, {"member": "Mo(110)", "note": "In DFT 2 of its 4 starts didn't stay whole, and the lowest of those became H* + I* + Si*, so this minimum may be a high and short-lived one, whose energy is no guide to how strongly the face binds it.", "rev-vdW-DF2": -2.73, "r²SCAN+rVV10": -2.95, "optB88-vdW": -2.63, "RPBE": -2.19}, {"member": "Mo(321)", "note": "In DFT 2 of its 3 starts didn't stay whole, and the lowest of those became SiI* + H*, so this minimum may be a high and short-lived one, whose energy is no guide to how strongly the face binds it.", "rev-vdW-DF2": -2.51, "r²SCAN+rVV10": -2.74, "optB88-vdW": -2.42, "RPBE": -2.01}, {"member": "Mo₃Si(110)", "rev-vdW-DF2": -1.93, "r²SCAN+rVV10": -1.92, "optB88-vdW": -1.87, "RPBE": -1.19}, {"member": "Mo₅Si₃(110)", "rev-vdW-DF2": -1.87, "r²SCAN+rVV10": -1.89, "optB88-vdW": -1.85, "RPBE": -1.16}, {"member": "NbSi₂(10-12)", "rev-vdW-DF2": -1.77, "r²SCAN+rVV10": -1.78, "optB88-vdW": -1.62, "RPBE": -1.08}, {"member": "NiSi(010)", "rev-vdW-DF2": -2.08, "r²SCAN+rVV10": -2.3, "optB88-vdW": -2.03, "RPBE": -1.33}, {"member": "NiSi(111)", "rev-vdW-DF2": -1.77, "r²SCAN+rVV10": -1.87, "optB88-vdW": -1.76, "RPBE": -1.15}, {"member": "NiSi₂(111)", "note": "In DFT 1 of its 2 starts didn't stay whole, and the lowest of those became SiH* + I*, so this minimum may be a high and short-lived one, whose energy is no guide to how strongly the face binds it.", "rev-vdW-DF2": -1.18, "r²SCAN+rVV10": -1.24, "optB88-vdW": -1.15, "RPBE": -0.59}, {"member": "PtSi(011)", "rev-vdW-DF2": -1.47, "r²SCAN+rVV10": -1.5, "optB88-vdW": -1.46, "RPBE": -0.8}, {"member": "TaSi₂(10-12)", "rev-vdW-DF2": -1.76, "r²SCAN+rVV10": -1.8, "optB88-vdW": -1.6, "RPBE": -1.05}, {"member": "TiSi(210)", "rev-vdW-DF2": -1.88, "r²SCAN+rVV10": -1.78, "optB88-vdW": -1.78, "RPBE": -0.98}, {"member": "Ti₅Si₃(0001)", "note": "It has no spin in r²SCAN+rVV10, which would make the slab a stronger magnet. Its energy includes rev-vdW-DF2's change with spin less the clean slab's, of -0.01 eV. It had the program's warning on its electronic state: unconfirmed state.", "rev-vdW-DF2": -2.8, "r²SCAN+rVV10": -2.83, "optB88-vdW": -2.73, "RPBE": -1.92}, {"member": "ZrSi₂(021)", "rev-vdW-DF2": -1.72, "r²SCAN+rVV10": -1.83, "optB88-vdW": -1.66, "RPBE": -1.12}, {"member": "hexagonal MoSi₂(10-11)", "note": "It moves an atom of the slab by 0.79 Å, so it doesn't simply lie on the face as that was cut. In DFT 1 of its 6 starts didn't stay whole, and the lowest of those became SiI* + H*, so this minimum may be a high and short-lived one, whose energy is no guide to how strongly the face binds it.", "rev-vdW-DF2": -1.84, "r²SCAN+rVV10": -1.9, "optB88-vdW": -1.79, "RPBE": -1.0}, {"member": "tetragonal MoSi₂(110)", "note": "In DFT 1 of its 2 starts didn't stay whole, and the lowest of those became SiH* + I*, so this minimum may be a high and short-lived one, whose energy is no guide to how strongly the face binds it.", "rev-vdW-DF2": -2.03, "r²SCAN+rVV10": -1.97, "optB88-vdW": -1.96, "RPBE": -1.16}, {"member": "tetragonal MoSi₂(112)", "rev-vdW-DF2": -1.57, "r²SCAN+rVV10": -1.66, "optB88-vdW": -1.54, "RPBE": -0.92}, {"member": "tetragonal WSi₂(112)", "rev-vdW-DF2": -1.63, "r²SCAN+rVV10": -1.75, "optB88-vdW": -1.59, "RPBE": -0.97}, {"member": "δ-Ni₂Si(100)", "rev-vdW-DF2": -2.52, "r²SCAN+rVV10": -2.73, "optB88-vdW": -2.35, "RPBE": -1.7}], "agreement": {"margin": 0.05, "all methods but RPBE": {"on_each_member's_sign": {"agree": 29, "disagree": 0}, "on_each_pair's_order": {"agree": 337, "disagree": 8, "too_close_to_tell": 61}}, "all methods": {"on_each_member's_sign": {"agree": 29, "disagree": 0}, "on_each_pair's_order": {"agree": 315, "disagree": 19, "too_close_to_tell": 72}}, "r²SCAN+rVV10 against rev-vdW-DF2": {"on_each_member's_sign": {"agree": 29, "disagree": 0}, "on_each_pair's_order": {"agree": 341, "disagree": 7, "too_close_to_tell": 58}, "mean_difference": -0.0928, "mean_absolute_difference_as_percent_of_the_mean_size": 5.6, "mean_absolute_difference_in_changes_between_members_as_percent_of_their_mean_size": 23.3}, "optB88-vdW against rev-vdW-DF2": {"on_each_member's_sign": {"agree": 29, "disagree": 0}, "on_each_pair's_order": {"agree": 365, "disagree": 0, "too_close_to_tell": 41}, "mean_difference": 0.0752, "mean_absolute_difference_as_percent_of_the_mean_size": 3.9, "mean_absolute_difference_in_changes_between_members_as_percent_of_their_mean_size": 10.4}, "RPBE against rev-vdW-DF2": {"on_each_member's_sign": {"agree": 29, "disagree": 0}, "on_each_pair's_order": {"agree": 332, "disagree": 13, "too_close_to_tell": 61}, "mean_difference": 0.717, "mean_absolute_difference_as_percent_of_the_mean_size": 37.0, "mean_absolute_difference_in_changes_between_members_as_percent_of_their_mean_size": 27.6}}}]}